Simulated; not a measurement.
{"formula": "HfNiSn", "space_group": "F-43m", "property": "the elastic constants, and the bulk, shear and Young's moduli", "method": {"name": "small strains, starting from the crystal as relaxed in r²SCAN", "program": "our DFT code", "run_in": "r²SCAN", "as_run": ["Our DFT code strained the relaxed crystal, in r²SCAN."], "in_general": "The cell is strained slightly along each independent direction, its atoms are relaxed, and the elastic constants are read from the stresses, in the ground state's own method and magnetic order. The moduli are Hill's means for a dense polycrystal at 0 K. They say how a perfect crystal gives at first, and nothing of when it yields or breaks. Our DFT code, VASP or ABINIT gives the forces and stresses, and our own scripts fit the constants to them. Outside our DFT code they also relax the atoms, and they correct VASP's stress for its cutoff."}, "notes": ["Our DFT code strained the relaxed crystal, in r²SCAN."], "structure": {"cell": {"a": 6.077}, "sites": [["Hf", "4a", 0, 0, 0], ["Ni", "4c", 0.25, 0.25, 0.25], ["Sn", "4b", 0.5, 0.5, 0.5]], "relaxed_in": "r²SCAN", "starting_structure": "a calculated one from the Materials Project"}, "values": {"bulk_modulus_in_GPa": 138, "shear_modulus_in_GPa": 86, "Young's_modulus_in_GPa": 215}, "notes_on_the_results": {"notes": ["Elastic constants in GPa (atoms relaxed under strains of about 1%): C₁₁ = 265, C₁₂ = 75.1, C₄₄ = 81.2.", "A polycrystal, by Hill's mean: bulk modulus 138 GPa, shear modulus 86.5 GPa, Young's modulus 215 GPa, Poisson's ratio 0.24."]}, "run_times": {"this_calculation": ["Our DFT code, r²SCAN relaxation in a fixed cell for the elastic constants, 2 runs (3 atoms, 1,024 k-points, 5 steps): 48 to 50 s each on 4 vCPUs (AMD EPYC)."]}}